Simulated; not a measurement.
{"formula": "NbMo7", "space_group": "P4/mmm", "property": "surface energy and work function", "of": {"face": "(0 0 1)", "terminations": ["2 Mo, with 2 Mo at 1.57 Å and 2 Mo at 3.14 Å beneath it as cut", "NbMo, with 2 Mo at 1.60 Å beneath it as cut"]}, "method": {"name": "r²SCAN on a slab", "program": "dft", "known_error": "In our r²SCAN tests, work functions were 0.2 eV too low on average and up to 0.7 (37 faces of 16 crystals), and five elements' mean surface energies within 21% of measurement; compounds' are untested."}, "notes": ["The surface stress is rough: in our test on one face of a metal, it went from 0.8 to 1.9 N/m with the mesh and the thickness.", "The cut breaks 34.9 Mo–Mo (2.75 to 3.20 Å) and 24.9 Nb–Mo (2.75 to 3.17 Å) bonds per nm², for the two new faces together.", "The slab's two sides differ, so its energy and stress are their means, and any pair of numbers is in the order of the terminations.", "The slab is bare and stoichiometric. A learned potential (PET-OMat) chose its cut and starting positions, from which r²SCAN relaxed it, with its middle held. A reconstruction may have been missed, and no other thickness was tried."], "values": {"mean_surface_energy_J_per_m2": 3.53, "work_function_eV": [3.77, 3.74], "mean_tensile_surface_stress_averaged_over_directions_N_per_m": 3.0, "outer_atoms_move_out_from_slab_middle_A": [{"Mo": -0.16}, {"Nb": -0.02, "Mo": -0.23}]}, "structure": {"cell": {"a": 4.479, "c": 6.34}, "sites": [["Nb", "1a", 0, 0, 0], ["Mo", "1b", 0, 0, 0.5], ["Mo", "1c", 0.5, 0.5, 0], ["Mo", "1d", 0.5, 0.5, 0.5], ["Mo", "4i", 0, 0.5, 0.2526]], "relaxed_in": "r²SCAN", "starting_structure": "a calculated one from the Open Quantum Materials Database", "slab": {"atoms": 16, "thickness_A": 12.7, "surface_cell": {"a": 4.48, "b": 4.48, "gamma": 90.0}}}, "ground_state": {"method": "r²SCAN", "program": "dft", "energy_above_hull_meV_per_atom": 0, "magnetic_order": "none"}, "notes_on_the_results": {"notes": ["Another cut of this face gives 3.55 J/m²."]}, "run_times": {"this_property": ["The learned potential PET-OMat, first guess at the structure, which DFT may not use (8 atoms): 8 s on 4 vCPUs (AMD EPYC).", "The learned potential PET-OMat, screening and relaxations of candidate slabs, 3 runs (at most 112 atoms): from 32 s (1 face) to 2.3 min (13 faces) on 16 vCPUs (AMD EPYC), summing to 3.5 min.", "r²SCAN relaxation in a fixed cell, 6 runs (cell with vacuum): from 32 s (16 atoms, 81 k-points, 4 steps) to 3.0 min (48 atoms, 25 k-points, 6 steps) on 16 vCPUs (Intel Xeon), summing to 7.7 min.", "r²SCAN single point, 7 runs: from 42 s (16 atoms, 1,001 k-points) to 4.2 min (48 atoms, 49 k-points, cell with vacuum) on 16 vCPUs (Intel Xeon), summing to 11 min.", "r²SCAN single point, 4 runs: from 31 s (8 atoms, 1,859 k-points) to 66 s (8 atoms, 1,638 k-points) on 4 vCPUs (Intel Xeon), summing to 3.4 min.", "Together these used 6.2 vCPU-hours.", "These runs were for 6 cuts of its faces together."]}}